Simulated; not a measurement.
{"formula": "Tl2Ag2TeS4", "space_group": "C2/m", "property": "band gap", "method": {"name": "HSE06, without phonons or spin–orbit coupling, but for the values that name the coupling", "program": "dft", "known_error": "In our tests on 80 compounds of Cu or Ag, HSE06 missed the measured gap by 0.35 eV on average, and was usually too narrow."}, "notes": ["HSE06's band edges were sought on its k-mesh, at points where the ground state's bands lie at or near their edges, and where its own levels pointed to a narrower gap. So a place that symmetry doesn't fix is usually taken from those bands, and is only rough.", "The change that spin–orbit coupling makes to the gap is from HSE06 made self-consistent with it.", "Coordinates of k are in the reciprocal axes of the conventional cell."], "structure": {"cell": {"a": 15.36, "b": 4.037, "c": 7.594, "beta": 113.26}, "sites": [["Tl", "4i", 0.1431, 0, 0.5647], ["Ag", "4i", 0.3175, 0, 0.0356], ["Te", "2a", 0, 0, 0], ["S", "4i", 0.1916, 0, 0.1985], ["S", "4i", 0.495, 0, 0.2365]], "relaxed_in": "r²SCAN", "starting_structure": "a calculated one from the Alexandria database"}, "values": {"band_gap_eV": 0.55, "gap_type": "indirect", "valence_top_at": "near k = (0.95, 0.36, 0.03)", "conduction_bottom_at": "zone-boundary point k = (0, 0, 0.5)", "least_direct_gap_eV": 0.87, "least_direct_gap_at": "zone-boundary point k = (0, 0, 0.5)", "band_gap_with_spin_orbit_eV": 0.5, "least_direct_gap_with_spin_orbit_eV": 0.84}, "ground_state": {"method": "r²SCAN", "program": "dft", "energy_above_hull_meV_per_atom": 69, "band_gap_eV": 0.28, "band_gap_with_spin_orbit_eV": 0.24, "magnetic_order": "none"}, "notes_on_the_results": {"notes": ["The coupling changes the ground state's gap by at most a third, and on average narrows its direct gaps by under a third of the least one, so the bands are taken not to be inverted by it."]}, "run_times": {"this_property": ["HSE06 single point with band energies, 8 runs (9 atoms): from 8 s (36 k-points, bands at 5 k-points) to 36 s (80 k-points, bands at 6 k-points) on 16 vCPUs, summing to 3.1 min.", "HSE06 single point, 3 runs (9 atoms): from 7 s (48 k-points) to 24 s (80 k-points) on 16 vCPUs, summing to 49 s.", "HSE06+SOC single point with band energies, 2 runs (9 atoms, 48 k-points): 74 s (bands at 3 k-points) and 2.9 min (bands at 5 k-points) on 16 vCPUs.", "Together these used 2.1 vCPU-hours."]}}